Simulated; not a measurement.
{"formula": "Y2CuAu", "space_group": "P2_1/m", "property": "relaxed structure and formation energy", "method": {"name": "r²SCAN", "program": "our DFT code", "known_error": "On alloys and other crystals with few anions or none in our tests, it missed measured formation enthalpies by 0.05 eV per atom and volumes by 1.5% on average. Its competing phases and elements may have used any of our builds. Put on one zero, their energies agreed within 0.13 meV per atom in nine of ten, but about one magnetic run in fifty ended in another state."}, "notes": ["A learned potential took the relaxation's first steps, and DFT finished it. No distortion of lower symmetry was looked for, except any that an order of spins or orbitals brings, so the crystal may be unstable against one.", "The values with spin–orbit coupling rest on a further run, with no atom moved. All the others leave it out. In our tests on six compounds, our DFT code and VASP differed by 0.01 eV per atom on average in the coupling's effect on the formation energy.", "The hull is built from a list of measured and predicted phases of these elements, in the same method. Most of those were relaxed by a learned potential and then loosely by DFT, which in a few left the potential's cell as it was.", "In our tests the cohesive energies of 22 transition metals missed by 0.4 eV per atom on average, and a compound carries its elements' errors in proportion.", "The states at the Fermi level are averaged over about 0.1 eV.", "A label such as Y1 counts that element's sites, in the structure's order.", "The formation energy is relative to hcp Y (ferromagnetic in r²SCAN, unlike the real metal; the moments lower that metal by about 40 meV per Y atom), fcc Cu and fcc Au."], "caution": "Some of these results are doubtful; see the notes after them.", "values": {"formation_energy_eV_per_atom": -0.596, "energy_above_hull_meV_per_atom": 4, "cohesive_energy_eV_per_atom": 4.49, "band_gap_eV": 0.0, "states_at_fermi_level_per_eV_per_atom": 0.74, "unenhanced_sommerfeld_coefficient_mJ_per_K2_per_mol_of_atoms": 1.75, "density_g_per_cm3": 8.0, "volume_Å3_per_atom": 22.75, "magnetic_order": "none", "formation_energy_with_spin_orbit_eV_per_atom": -0.621, "band_gap_with_spin_orbit_eV": 0.0, "states_at_fermi_level_with_spin_orbit_per_eV_per_atom": 0.71, "dimensions_of_bonding": 3, "is_polar": false, "nearest_neighbours_Å": {"Cu–Au": 2.83, "Y–Cu": 2.95, "Y–Au": 2.97}, "neighbours": {"Y1": "3 Au (1 at 2.97 and 2 at 3.02 Å), 4 Cu (2 at 2.99, 1 at 3.00 and 1 at 3.01 Å) and 8 Y (3 at 3.73, 1 at 3.76 and 4 at 3.79 Å)", "Y2": "3 Cu (1 at 2.95 and 2 at 3.03 Å), 4 Au (1 at 3.01, 2 at 3.02 and 1 at 3.04 Å) and 6 Y (2 at 3.70, 3 at 3.73 and 1 at 3.76 Å)", "Cu": "2 Au at 2.83 Å and 7 Y at 2.95 to 3.03 Å", "Au": "2 Cu at 2.83 Å and 7 Y at 2.97 to 3.04 Å"}, "lowest_mixture_of_other_formulas": [{"formula": "YAu", "space_group": "Cmcm", "share_of_atoms": 0.5, "formation_energy_eV_per_atom": -0.957, "structure_is_from": "the Materials Project"}, {"formula": "YCu", "space_group": "Pnma", "share_of_atoms": 0.5, "formation_energy_eV_per_atom": -0.242, "structure_is_from": "the Materials Project"}], "energy_above_that_mixture_meV_per_atom": 4}, "structure": {"cell": {"a": 5.713, "b": 4.553, "c": 7.481, "beta": 110.76}, "sites": [["Y", "2e", 0.2166, 0.25, 0.4279], ["Y", "2e", 0.2274, 0.25, 0.9287], ["Cu", "2e", 0.6553, 0.25, 0.2943], ["Au", "2e", 0.6591, 0.25, 0.788]], "relaxed_in": "r²SCAN", "before_relaxation": {"source": "a calculated one from the Alexandria database", "space_group": "P2_1/m", "cell": {"a": 5.73, "b": 4.593, "c": 7.474, "beta": 109.77}, "sites": [["Y", "2e", 0.2132, 0.25, 0.429], ["Y", "2e", 0.2259, 0.25, 0.9292], ["Cu", "2e", 0.6554, 0.25, 0.2942], ["Au", "2e", 0.6607, 0.25, 0.7871]]}}, "notes_on_the_results": {"notes": ["Learned potentials relaxed some other structures of this formula and put them higher, and DFT didn't calculate them, so one may still be lower. The nearest is in space group Fm-3m, and is estimated to lie about 25 meV per atom higher.", "The relaxed crystal is itself among the listed phases, one from Alexandria.", "No lower state came from starting with parallel or opposed spins."]}, "run_times": {"relaxation_and_ground_state": ["The learned potential PET-MAD, first guess at the structure, which DFT may not use (8 atoms): 8 s on 4 vCPUs (AMD EPYC).", "Our DFT code, r²SCAN single point, 9 runs (8 atoms): from 10 s (200 k-points, light settings) to 41 s (200 k-points, spin-polarised, light settings) on 4 vCPUs (AMD EPYC), summing to 3.9 min.", "Our DFT code, r²SCAN single point, 3 runs: from 11 s (8 atoms, 490 k-points) to 16 s (16 atoms, 100 k-points, spin-polarised, light settings) on 16 vCPUs (AMD EPYC), summing to 41 s.", "Our DFT code, r²SCAN relaxation (8 atoms, 210 k-points, 8 steps): 16 s on 16 vCPUs (AMD EPYC).", "Our DFT code, r²SCAN single point with band energies (8 atoms, 240 k-points, bands at 327 k-points): 16 s on 16 vCPUs (AMD EPYC).", "Our DFT code, r²SCAN single point with density of states (8 atoms, 112 k-points, 896-point k-mesh for the density of states): 12 s on 16 vCPUs (AMD EPYC).", "Our DFT code, r²SCAN+SOC single point with density of states (8 atoms, 112 k-points, 896-point k-mesh for the density of states): 38 s on 16 vCPUs (AMD EPYC).", "Together these used 49 vCPU-minutes."]}}